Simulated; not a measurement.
{"formula": "CsRbTiSe2S", "space_group": "C2/m", "property": "Bader charges", "method": {"name": "r²SCAN+rVV10, with Bader's analysis of the density", "program": "our DFT code", "known_error": "In our tests on over 100 crystals, our DFT code's and VASP's mean charges of an element differed by 0.01 e in the median, and by about 0.3 e at most, in perchlorates, where our DFT code's match a calculation with all the electrons."}, "notes": ["A Bader charge is not an oxidation state: in a salt it's usually smaller, and in an alloy it also counts how the atoms share the space.", "Our own script averages the atoms' charges, and gives any maximum of the density on a bond between two like atoms of a non-metal or metalloid to those atoms.", "The remaining notes are on the crystal's structure and ground state.", "The gap in r²SCAN+rVV10 is typically 20 to 30% too narrow, by our tests."], "values": {"mean_charges_e": {"Cs": 0.81, "Rb": 0.82, "Ti": 1.71, "Se": -1.09, "S": -1.15}, "mean_basin_volumes_Å3": {"Cs": 39.9, "Rb": 29.3, "Ti": 10.9, "Se": 43.0, "S": 40.0}}, "structure": {"cell": {"a": 13.84, "b": 7.2, "c": 10.095, "beta": 124.66}, "sites": [["Cs", "4i", 0.1979, 0, 0.8274], ["Rb", "4i", 0.4216, 0, 0.6366], ["Ti", "4i", 0.1213, 0, 0.1851], ["Se", "4g", 0, 0.2531, 0], ["Se", "4i", 0.1203, 0, 0.4148], ["S", "4i", 0.2996, 0, 0.24]], "relaxed_in": "r²SCAN+rVV10", "starting_structure": "a calculated one from the Open Quantum Materials Database"}, "ground_state": {"method": "r²SCAN+rVV10", "program": "our DFT code", "energy_above_hull_meV_per_atom": 32, "magnetic_order": "none"}, "run_times": {"this_property": ["Our DFT code, r²SCAN+rVV10 single point with Bader charges (12 atoms, 108 k-points): 12 s on 16 vCPUs (Intel Xeon)."]}}